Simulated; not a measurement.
{"formula": "Pd(O2)Cl2", "space_group": "P-1", "property": "magnetic ground state among collinear orders", "method": {"name": "r²SCAN+rVV10", "program": "dft", "known_error": "On insulators without a U in our tests, it told rightly whether a magnet has a net moment or is an antiferromagnet in 124 of 135, missed measured ordered moments by 0.4 μB on average, and gave an order to 9 of 22 that really have none. Its competing phases and elements may have used any of our builds. Put on one zero, their energies agreed within 0.13 meV per atom in nine of ten, but about one magnetic run in fifty ended in another state."}, "notes": ["The moments are spins alone, and a site's is that within a sphere whose radius is about 0.4 of its atom's shortest bond.", "Where the moments lie on non-metals, the gap in r²SCAN+rVV10 can be far narrower than a hybrid functional's."], "caution": "Some of these results are doubtful; see the notes after them.", "values": {"magnetic_order": "antiferromagnetic", "kind_of_order_is_decided_in_this_method": true, "net_moment_μB_per_formula_unit": 0.0, "site_moments_μB": {"O": [0.57, -0.57]}, "list_of_orders": [{"order": "the ground state's order (spins opposed in half of the O–O pairs at 2.88 Å and half at 9.31 Å)", "energy_meV_per_magnetic_atom": -6.7}, {"order": "spins opposed in all of the O–O pairs at 2.88 Å and none at 9.31 Å", "energy_meV_per_magnetic_atom": -3.9}, {"order": "spins opposed in none of the O–O pairs at 2.88 Å and all at 9.31 Å", "energy_meV_per_magnetic_atom": 0.0}, {"order": "parallel spins", "energy_meV_per_magnetic_atom": 0}]}, "structure": {"cell": {"a": 3.36, "b": 3.776, "c": 8.948, "alpha": 80.76, "beta": 89.8, "gamma": 66.13}, "sites": [["Pd", "1a", 0, 0, 0], ["Cl", "2i", 0.4594, 0.0929, 0.8196], ["O", "2i", 0.1109, 0.8263, 0.5185]], "relaxed_in": "r²SCAN+rVV10", "starting_structure": "a calculated one from the Alexandria database"}, "ground_state": {"method": "r²SCAN+rVV10", "program": "dft", "energy_above_hull_meV_per_atom": 50}, "notes_on_the_results": {"notes": ["By their coarse meshes of k-points, the list's energies can be several meV off.", "The crystal's relaxation began in space group C2/m with 5 atoms in the primitive cell, and didn't keep that symmetry.", "Spins are parallel out to 2.84 Å, and opposed in all of the O–O pairs at 2.91 Å and in all at 3.36 Å. The spins form alternating (110) layers, 3.0 Å apart.", "This is the lowest state found from 16 collinear starts. The list's distances and energies, per O, are from rougher runs with fewer k-points, on one structure from earlier in the search, far from the final one. With the two compared states relaxed and with the full k-points, this state lies 7.0 meV per O below parallel spins."]}}